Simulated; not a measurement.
{"fragment": "Al(C2H5)(EtCp)", "formula": "AlC9H14", "abbreviations": {"EtCp": "ethylcyclopentadienyl, C7H9"}, "face": "RuAl(110)", "about": "Part of a network of reactions for the thermal atomic layer deposition of RuAl on itself. The slab was cut from the crystal at rev-vdW-DF2's lattice (a = 2.993 Å), and is 6.3 Å thick, with its lowest 50% of atoms held and Al and Ru outermost. In rev-vdW-DF2 its surface energy is 42% above that of the lowest face that was tried, (100), at chemical potentials midway between those of the film's equilibria with its two neighbouring solids. In rev-vdW-DF2's tests of this slab with Cl, CO and an adatom, a finer k-mesh than the energies' moved an energy of adsorption by up to 0.007 eV (0.4%), a wider cell (where the site was the same) by 0.01 eV (0.6%), and more held layers by 0.05 eV (2.7%), where the percentages are of those energies' mean size. The clean slab has no moment in rev-vdW-DF2, but r²SCAN+rVV10 has a magnetic state that is 1 meV an atom lower, which isn't used.", "method": "Plane-wave PAW DFT. rev-vdW-DF2 made the structures and vibrations, from starts that learned potentials proposed, and r²SCAN+rVV10, optB88-vdW and RPBE are single points on those structures. optB88-vdW is close kin to rev-vdW-DF2, so their agreement shows little, and RPBE has no dispersion, so it binds large fragments too weakly. A star marks what is adsorbed. Each fragment is alone in its cell on a clean face, where a film that grows is crowded and rough. Energies are electronic, with no zero-point energy unless they say so. The slab is Al56Ru56, with its lowest 56 atoms held, in a cell of 1.77 nm² by 25 Å, with a dipole correction. Its k-mesh is 2×2 shifted for structures and 3×3 shifted for energies, which are extrapolated from a Gaussian smearing of 0.2 eV. Each energy had a search for lower electronic states. rev-vdW-DF2's also tested for a magnet, and the other methods have spin only where it found one. Free molecules and solids were relaxed in rev-vdW-DF2 too, in cells and meshes of their own, and each method has one cutoff for them and the slab. Atoms count as bonded within 1.22 times the sum of their covalent radii plus 0.1 Å, and hollows of different stacking aren't told apart. Wavenumbers are with the slab held still, so by the reduced mass the stretch of a bond to one of its atoms is too low, by up to about half where that atom is much the lighter.", "search": "The learned potential PET-MAD relaxed 112 starts, which were made by docking it at random sites. It then tried 96 changes to the lowest. Another learned potential relaxed 144 more starts. DFT relaxed 7 of the proposed structures. Its state came from none of those searches' starts, but from a second search or a saddle's descent.", "known_errors": ["Against 9 binding energies of H, O and small molecules on Ru, Rh and Ir, derived from measurements, the mean absolute error was 0.33 eV (29% of the mean size) in rev-vdW-DF2, 0.49 (43%) in r²SCAN+rVV10, 0.33 (29%) in optB88-vdW and 0.29 (25%) in RPBE. In rev-vdW-DF2, all of them were too strong. RPBE's error is mostly that of NH₃ and two alkanes, which it binds too weakly or not at all. In rev-vdW-DF2, 7 differences between them of over 0.2 eV (0.61 on average) were 25% off, and 100% had the right sign. So rev-vdW-DF2 missed our pass mark (0.2 eV and 25%, with differences under 50% off and 85% right in sign). Trends between faces are barely tested. No measured case had a halogen, a precursor or a large ligand, or was on Mo or a compound.", "In all 26 whole reactions that were checked against tabulated enthalpies (of metal halides, carbonyls and RuO₄), all four methods put the way from the gaseous precursor to the film too far uphill, by a mean 1.6 to 1.9 eV a molecule (47% to 57% of the mean size). Their spread doesn't show this error, and how it's shared among the steps is unknown.", "A random 75 early fragments were searched again, about three times as hard and from another seed. In rev-vdW-DF2 that found a state over 0.1 eV lower (3% of a mean formation energy) in 6 of them, by at most 0.8 eV. The larger ones among them had had about 50 to 65 starts on PET-MAD, where later ones have 112."], "first_starts_that_became_something_else_on_PET-MAD": {"Al(C2H5)* + (EtCp)*": 7, "Al(EtCp)* + C2H5*": 5, "Al(C2H5)* + cyclo[C(CHCH3)CHCHCHCH]* + H*": 1, "Al(cyclo[C(CHCH3)CHCHCHCH])(C2H5)* + H*": 1}, "formation_energy_eV": {"reaction": "Al(solid) + 9 CH4(g) → Al(C2H5)(EtCp)* + 11 H2(g)", "rev-vdW-DF2": 5.39, "r²SCAN+rVV10": 6.23, "optB88-vdW": 5.39, "RPBE": 8.56, "range": "3.17 eV, 50% of their mean size (0.84 eV without RPBE)", "signs": "agree"}, "in_rev-vdW-DF2": {"bonded": "Al to 2 Al and 2 Ru; C to 1 Ru (×4); C to 1 Al", "bonds_to_the_slab_Å": {"Al1–Ru(s)": [2.51, 2.52], "Al1–Al(s)": [2.61, 3.0], "C16–Ru(s)": [2.23], "C17–Ru(s)": [2.23], "C19–Ru(s)": [2.26], "C21–Al(s)": [2.25], "C23–Ru(s)": [2.24]}, "own_bonds_Å": {"Al1–C2": 1.99, "C2–C5": 1.54, "C9–C13": 1.52, "C13–C16": 1.52, "C16–C17": 1.5, "C17–C19": 1.43, "Al1–C21": 2.24, "C19–C21": 1.51, "C16–C23": 1.45, "C21–C23": 1.52}, "bader_charge_e": 0.07, "bader_charges_e": {"Al1": 1.91, "C2": -0.64, "C5": 0.03, "C9": 0.01, "C13": 0.06, "C16": -0.12, "C17": -0.15, "C19": -0.16, "C21": -0.7, "C23": -0.18}, "work_function_eV": {"clean": 4.91, "with_it": 4.41}, "d_band_centre_of_the_bonded_atoms_when_clean_eV": -0.83, "largest_move_of_a_slab_atom_Å": 0.18, "wavenumbers_cm-1": "39 41 86 95 112 134 148 153 191 201 207 226 233 267 288 295 330 369 412 505 547 585 608 643 731 744 780 809 832 889 894 918 926 942 948 972 976 1006 1031 1037 1105 1149 1152 1176 1206 1229 1247 1299 1305 1314 1345 1362 1365 1393 1404 1422 1442 1451 2610 2856 2868 2910 2914 2948 2951 2966 2972 2981 3019 3036 3058 3073", "poses_and_their_eV_above_it_on_the_structures_mesh": [["Al to 2 Al and 2 Ru; C to 1 Ru (×4); C to 1 Al", 0.0], ["Al to 2 Al and 2 Ru; C to 1 Ru (×4); C to 1 Al", 0.19], ["Al to 2 Al and 2 Ru; C to 1 Ru (×3)", 0.31]], "structure_Å": "Al1 0.00 0.00 1.86; C2 0.37 -0.82 3.64; H3 0.86 -0.06 4.28; H4 1.12 -1.61 3.48; C5 -0.88 -1.39 4.32; H6 -1.65 -0.61 4.50; H7 -1.35 -2.17 3.71; H8 -0.65 -1.83 5.30; C9 -4.99 4.99 2.97; H10 -4.23 5.79 3.01; H11 -5.56 5.11 2.00; H12 -5.74 5.18 3.76; C13 -4.40 3.59 3.09; H14 -5.20 2.84 2.98; H15 -4.03 3.49 4.13; C16 -3.24 3.21 2.19; C17 -2.01 4.07 2.16; H18 -2.01 5.06 2.62; C19 -0.84 3.23 2.16; H20 0.09 3.55 2.62; C21 -1.28 1.79 2.29; H22 -1.03 1.42 3.31; C23 -2.78 1.84 2.13; H24 -3.37 1.05 2.60; Al(s) -1.10 1.53 0.07; Al(s) 1.36 -1.90 -0.01; Ru(s) -1.14 -1.16 -0.07; Ru(s) 1.47 0.69 -0.05; Ru(s) -3.58 2.45 0.12; Ru(s) -1.12 4.16 0.12"}, "doubts": ["Some of these results are doubtful; see the notes after them."], "notes_on_the_results": {"doubts": ["It has a ring that lies on the slab, and holds its Al by only one carbon, so it's well on the way to splitting.", "In DFT 3 of its 7 starts didn't stay whole, and the lowest of those became Al(C2H5)* + (EtCp)*, so this minimum may be a high and short-lived one, whose energy is no guide to how strongly the face binds it."]}, "run_times": ["a search for a fragment's poses with the learned potential PET-MAD (136 atoms): 2,208 s on 16 vCPUs (Intel Xeon).", "relaxations with a learned potential, and not DFT (136 atoms): 43 s on one shared H100.", "rev-vdW-DF2 relaxation of a slab, 8 runs (112 to 136 atoms): 59 to 1,803 s each on 16 vCPUs (AMD EPYC, Intel Xeon).", "rev-vdW-DF2 single point on a slab, with a search for lower electronic states, 3 runs (112 to 136 atoms): 43 to 1,091 s each on 16 vCPUs (AMD EPYC, Intel Xeon).", "r²SCAN+rVV10 single point on a slab, with a search for lower electronic states, 2 runs (112 to 136 atoms): 177 to 410 s each on 16 vCPUs (AMD EPYC, Intel Xeon).", "optB88-vdW single point on a slab, with a search for lower electronic states, 2 runs (112 to 136 atoms): 206 to 302 s each on 16 vCPUs (Intel Xeon).", "RPBE single point on a slab, with a search for lower electronic states, 2 runs (112 to 136 atoms): 69 to 146 s each on 16 vCPUs (AMD EPYC, Intel Xeon).", "rev-vdW-DF2 force constants of an adsorbate by finite differences in the DFT code, 4 runs (136 atoms): 928 to 1,827 s each on 16 vCPUs (AMD EPYC, Intel Xeon)."]}